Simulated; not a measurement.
{"formula": "ScTi2Sn", "space_group": "Cmcm", "property": "plasma frequency and Fermi velocity", "method": {"name": "r²SCAN", "program": "The DFT code and BoltzTraP2 26.3.1", "known_error": "In our tests on 28 metals, its plasma frequencies missed the measured ones by 13% in the median and were mostly too high, most of all in the magnets Fe and FeSn, at 1.7 and 2.6 times the measured."}, "notes": ["BoltzTraP2 interpolated the bands from 570 irreducible k-points. The sums over the Fermi surface are at 300 K, without spin–orbit coupling. The plasma frequency is Drude's, unscreened. All electrons are taken to have one mean free path λ, which isn't calculated. Correlations that make electrons heavier are left out."], "structure": {"cell": {"a": 4.087, "b": 19.675, "c": 4.085}, "sites": [["Sc", "4c", 0, 0.188, 0.25], ["Ti", "4c", 0, 0.5492, 0.25], ["Ti", "4c", 0, 0.9494, 0.25], ["Sn", "4c", 0, 0.3409, 0.25]], "relaxed_in": "r²SCAN", "starting_structure": "a calculated one from the Alexandria database"}, "values": {"plasma_frequency_eV": 1.71, "rms_fermi_velocity_1e5_m_per_s": 1.86, "resistivity_times_mean_free_path_1e-16_ohm_m2": 38.3, "lowest_plasma_frequency_eV": 0.91, "highest_plasma_frequency_eV": 2.34, "resistivity_times_mean_free_path_along_best_axis_1e-16_ohm_m2": 21.2, "resistivity_times_mean_free_path_along_worst_axis_1e-16_ohm_m2": 117}, "ground_state": {"method": "r²SCAN", "program": "dft", "energy_above_hull_meV_per_atom": 0, "magnetic_order": "none"}, "notes_on_the_results": {"notes": ["The plasma frequency is 2.34 eV along c, 1.58 along a and 0.91 along b, with a root mean square of 1.71. On their own k-mesh, these sums have 0.67 states per eV and atom at the Fermi level.", "The resistivity times λ is 21.2 × 10⁻¹⁶ Ω m² along c, 44.4 along a and 117 along b, with a harmonic mean of 38.3."]}, "run_times": {"this_property": ["r²SCAN single point with band energies (8 atoms, 256 k-points, bands at 96 k-points): 20 s on 4 vCPUs (AMD EPYC).", "r²SCAN single point with band energies, 4 runs (8 atoms, 256 k-points): from 12 s (bands at 238 k-points) to 27 s (bands at 570 k-points) on 16 vCPUs (AMD EPYC), summing to 69 s.", "BoltzTraP2, band interpolation and Boltzmann transport, 3 runs (8 atoms, 7 bands): from 2 s (96 irreducible k-points) to 3 s (570 irreducible k-points) on 4 vCPUs (AMD EPYC), summing to 8 s.", "Together these used 20 vCPU-minutes."]}}